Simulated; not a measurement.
{"formula": "TlMoBr6", "space_group": "P-1", "property": "magnetic ground state among collinear orders", "method": {"name": "r²SCAN+U+rVV10 (U = 2.7 eV on Mo)", "program": "dft", "known_error": "On oxides and halides with a U in our tests, it told rightly whether a magnet has a net moment or is an antiferromagnet in 158 of 184, missed measured ordered moments by 0.3 μB on average, and gave an order to 10 of 11 that really have none. Its competing phases and elements may have used any of our builds. Put on one zero, their energies agreed within 0.13 meV per atom in nine of ten, but about one magnetic run in fifty ended in another state."}, "notes": ["The moments are spins alone, and a site's is that within a sphere whose radius is about 0.4 of its atom's shortest bond. That holds only a third to three quarters of a 4d or 5d ion's spin.", "A label such as Mo1 counts that element's sites, in the structure's order.", "The values with spin–orbit coupling rest on a further run, with no atom moved and the spins started along c. All the others leave it out."], "caution": "Some of these results are doubtful; see the notes after them.", "structure": {"cell": {"a": 6.836, "b": 7.083, "c": 10.045, "alpha": 79.24, "beta": 85.15, "gamma": 78.75}, "sites": [["Tl", "2i", 0.0097, 0.3414, 0.2711], ["Mo", "1a", 0, 0, 0], ["Mo", "1h", 0.5, 0.5, 0.5], ["Br", "2i", 0.1666, 0.7415, 0.4534], ["Br", "2i", 0.1703, 0.6374, 0.0938], ["Br", "2i", 0.1997, 0.9395, 0.7755], ["Br", "2i", 0.2863, 0.1198, 0.094], ["Br", "2i", 0.3508, 0.2274, 0.4224], ["Br", "2i", 0.3552, 0.3984, 0.7463]], "relaxed_in": "r²SCAN+U+rVV10 (U = 2.7 eV on Mo)", "starting_structure": "a calculated one from the Alexandria database"}, "values": {"magnetic_order": "antiferromagnetic", "kind_of_order_is_decided_in_this_method": true, "net_moment_μB_per_formula_unit": 0.0, "site_moments_μB": {"Mo1": [2.22, -2.22], "Mo2": [2.2, -2.2], "Br3": [0.03, -0.03], "Br6": [0.03, -0.03], "Br1": [0.03, -0.03]}, "with_spin_orbit": {"sizes_of_spin_moments_μB": {"Mo": 2.21}}, "without_it_on_the_same_k_points": {"sizes_of_spin_moments_μB": {"Mo": 2.21}}, "list_of_orders": [{"order": "the ground state's order (spins opposed in all of the Mo1–Mo2 pairs at 6.40 Å, none at 6.68 Å and all at 6.96 Å)", "energy_meV_per_magnetic_atom": -30}, {"order": "spins opposed in none of the Mo1–Mo2 pairs at 6.40 Å, none at 6.68 Å and all at 6.96 Å", "energy_meV_per_magnetic_atom": -27}, {"order": "spins opposed in all of the Mo1–Mo2 pairs at 6.40 Å, all at 6.68 Å and all at 6.96 Å", "energy_meV_per_magnetic_atom": -27}, {"order": "spins opposed in none of the Mo1–Mo2 pairs at 6.40 Å, all at 6.68 Å and none at 6.96 Å", "energy_meV_per_magnetic_atom": -21}, {"order": "parallel spins", "energy_meV_per_magnetic_atom": 0}]}, "ground_state": {"method": "r²SCAN+U+rVV10", "program": "dft", "energy_above_hull_meV_per_atom": 53}, "notes_on_the_results": {"notes": ["By their coarse meshes of k-points, the list's energies can be several meV off.", "The crystal's relaxation began in space group C2/c with 16 atoms in the primitive cell, and didn't keep that symmetry.", "Spins are opposed in all of the Mo1–Mo2 pairs at 6.40 Å and in none at 6.68 Å. The spins form alternating (1 −1 0) layers, 4.4 Å apart. With its spins parallel, the net moment is 3.00 μB per formula unit, which counts the spin outside the spheres too.", "This is the lowest state found from 21 collinear starts. The list's distances and energies, per Mo, are from rougher runs with fewer k-points, on one structure close to the final one. With the two compared states relaxed and with the full k-points, this state lies 29 meV per Mo below parallel spins. The list leaves out further states, from −15.1 up.", "The gap in r²SCAN+U+rVV10 may be too narrow, but a U on Mo or W can also open a gap in a crystal that is really a metal."]}}